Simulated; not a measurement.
{"formula": "ThCoGa4", "space_group": "Cmcm", "property": "plasma frequency and Fermi velocity", "method": {"name": "r²SCAN", "program": "The DFT code and BoltzTraP2 26.3.1", "known_error": "In our tests on 28 metals, its plasma frequencies missed the measured ones by 13% in the median and were mostly too high, most of all in the magnets Fe and FeSn, at 1.7 and 2.6 times the measured."}, "notes": ["BoltzTraP2 interpolated the bands from 2978 irreducible k-points. The sums over the Fermi surface are at 300 K, without spin–orbit coupling. The plasma frequency is Drude's, unscreened. All electrons are taken to have one mean free path λ, which isn't calculated. Correlations that make electrons heavier are left out.", "The remaining notes are on the crystal's structure and ground state.", "r²SCAN puts the magnetic metals Cr, Fe and Co too low in energy beside many of their compounds, so one that has been made can seem unstable, most of all where that element is among its competing phases."], "structure": {"cell": {"a": 4.137, "b": 15.596, "c": 6.562}, "sites": [["Th", "4c", 0, 0.3846, 0.25], ["Co", "4c", 0, 0.7266, 0.25], ["Ga", "4a", 0, 0, 0], ["Ga", "4c", 0, 0.5782, 0.25], ["Ga", "8f", 0, 0.1911, 0.0564]], "relaxed_in": "r²SCAN", "starting_structure": "a calculated one from the Materials Project"}, "values": {"plasma_frequency_eV": 4.04, "rms_fermi_velocity_1e5_m_per_s": 5.23, "resistivity_times_mean_free_path_1e-16_ohm_m2": 17.2, "lowest_plasma_frequency_eV": 2.92, "highest_plasma_frequency_eV": 4.5, "resistivity_times_mean_free_path_along_best_axis_1e-16_ohm_m2": 13.9, "resistivity_times_mean_free_path_along_worst_axis_1e-16_ohm_m2": 30.6}, "ground_state": {"method": "r²SCAN", "program": "dft", "energy_above_hull_meV_per_atom": 9, "magnetic_order": "none"}, "notes_on_the_results": {"notes": ["The plasma frequency is 4.50 eV along c, 4.49 along a and 2.92 along b, with a root mean square of 4.04. On their own k-mesh, these sums have 0.40 states per eV and atom at the Fermi level.", "The resistivity times λ is 13.9 × 10⁻¹⁶ Ω m² along a, 14.4 along c and 30.6 along b, with a harmonic mean of 17.2."]}, "run_times": {"this_property": ["r²SCAN single point with band energies, 10 runs (12 atoms, 240 k-points): from 12 s (bands at 80 k-points) to 65 s (bands at 1,489 k-points) on 16 vCPUs (AMD EPYC), summing to 5.2 min.", "BoltzTraP2, band interpolation and Boltzmann transport, 5 runs (12 atoms, 7 bands): from 4 s (80 irreducible k-points) to 60 s (2,978 irreducible k-points) on 4 vCPUs (AMD EPYC), summing to 89 s.", "Together these used 89 vCPU-minutes."]}}